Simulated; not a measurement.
{"formula": "MoFe2B4", "space_group": "Immm", "property": "relaxed structure and formation energy", "method": {"name": "r²SCAN", "program": "dft", "known_error": "On magnetic metals in our tests, it missed measured formation enthalpies by 0.08 eV per atom and volumes by 2% on average."}, "notes": ["A learned potential took the relaxation's first steps, and DFT finished it. No distortion of lower symmetry was looked for, except any that an order of spins or orbitals brings, so the crystal may be unstable against one.", "The hull is built from a list of measured and predicted phases of these elements, in the same method. Most of those were relaxed by a learned potential and then loosely by DFT, which in a few left the potential's cell as it was.", "In our tests the cohesive energies of 22 transition metals missed by 0.4 eV per atom on average, and a compound carries its elements' errors in proportion.", "The states at the Fermi level are averaged over about 0.1 eV.", "A label such as B1 counts that element's sites, in the structure's order.", "The formation energy is relative to bcc Mo, ferromagnetic bcc Fe and α-rhombohedral B.", "Our list of phases has no other structure of this formula, so none was compared.", "r²SCAN puts the magnetic metals Cr, Fe and Co too low in energy beside many of their compounds, so one that has been made can seem unstable, most of all where that element is among its competing phases. In our tests, the formation energies of CoSb, Co₂P, Zr₂Co, HfCo₂, FeGe, FeSi and Cr₃Si lay about 0.1 to 0.2 eV per atom above measured ones, but those of Pt's alloys with Cr or Fe (CrPt₃, FePt, FePt₃ and Fe₃Pt) lay about as far below.", "r²SCAN can give a metal moments that are too large, or that the real one lacks, and can choose the wrong order."], "caution": "Some of these results are doubtful; see the notes after them.", "values": {"formation_energy_eV_per_atom": -0.315, "energy_above_hull_meV_per_atom": 30, "cohesive_energy_eV_per_atom": 5.99, "band_gap_eV": 0.0, "states_at_fermi_level_per_eV_per_atom": 0.31, "unenhanced_sommerfeld_coefficient_mJ_per_K2_per_mol_of_atoms": 0.73, "density_g_per_cm3": 7.11, "volume_Å3_per_atom": 8.37, "magnetic_order": "antiferromagnetic", "kind_of_order_is_decided_in_this_method": true, "net_moment_μB_per_formula_unit": 0.0, "dimensions_of_bonding": 3, "is_polar": false, "nearest_neighbours_Å": {"B–B": 1.78, "Fe–B": 2.1, "Mo–B": 2.34}, "neighbours": {"Mo": "12 B (8 at 2.34 and 4 at 2.46 Å), 4 Fe at 2.77 Å and 4 Mo (2 at 2.97 and 2 at 3.10 Å)", "Fe": "7 B (2 at 2.10, 1 at 2.11 and 4 at 2.19 Å), 4 Fe at 2.72 Å and 2 Mo at 2.77 Å", "B1": "3 B (2 at 1.78 and 1 at 1.85 Å), 2 Fe at 2.10 Å and 4 Mo at 2.34 Å", "B2": "2 B at 1.78 Å (113° apart), 5 Fe (1 at 2.11 and 4 at 2.19 Å) and 2 Mo at 2.46 Å"}, "lowest_mixture_of_other_formulas": [{"formula": "FeB", "space_group": "Cmcm", "share_of_atoms": 0.571, "formation_energy_eV_per_atom": -0.265, "structure_is_from": "the Materials Project"}, {"formula": "MoB2", "space_group": "R-3m", "share_of_atoms": 0.429, "formation_energy_eV_per_atom": -0.449, "structure_is_from": "the Materials Project"}], "energy_above_that_mixture_meV_per_atom": 30}, "measured": ["The measured isotropic Young's modulus is 404 GPa, at room temperature, by nanoindentation, on a polycrystal (Zhao et al., Materials, 2022).", "The measured hardness is 14.5 GPa, a Vickers hardness, under 9.8 N, by indentation, on a polycrystal (Zhao et al., Materials, 2022).", "Measured: volume 8.47 Å³/atom (diffraction)."], "structure": {"cell": {"a": 2.968, "b": 3.103, "c": 12.721}, "sites": [["Mo", "2a", 0, 0, 0], ["Fe", "4j", 0.5, 0, 0.1842], ["B", "4i", 0, 0, 0.4273], ["B", "4j", 0.5, 0, 0.3504]], "relaxed_in": "r²SCAN", "before_relaxation": {"source": "a calculated one from the Materials Project", "space_group": "Immm", "cell": {"a": 2.987, "b": 3.099, "c": 12.597}, "sites": [["Mo", "2a", 0, 0, 0], ["Fe", "4j", 0.5, 0, 0.1842], ["B", "4i", 0, 0, 0.4257], ["B", "4j", 0.5, 0, 0.3475]]}}, "notes_on_the_results": {"notes": ["The relaxed crystal is itself among the listed phases, one from the Materials Project, and the Materials Project or the COD lists a sample in its space group.", "In its magnetic order, a distortion strains the crystal by up to 0.2%, which is averaged out in the structure that is given."]}, "run_times": {"relaxation_and_ground_state": ["r²SCAN single point, 11 runs (7 atoms): from 7 s (800 k-points, light settings) to 36 s (675 k-points, spin-polarised, light settings) on 4 vCPUs (AMD EPYC), summing to 4.2 min.", "r²SCAN single point, 24 runs (spin-polarised): from 8 s (14 atoms, 400 k-points, light settings) to 57 s (14 atoms, 864 k-points) on 16 vCPUs (AMD EPYC), summing to 8.0 min.", "r²SCAN relaxation, 10 runs (spin-polarised): from 35 s (7 atoms, 1,600 k-points, 4 steps) to 2.6 min (14 atoms, 288 k-points, 8 steps) on 16 vCPUs, summing to 14 min.", "r²SCAN single point with band energies (14 atoms, 864 k-points, bands at 561 k-points, spin-polarised): 74 s on 16 vCPUs (AMD EPYC).", "Together these used 6.4 vCPU-hours."]}}